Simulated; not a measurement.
{"formula": "Ca2FeRhO6", "space_group": "P-1", "property": "surface energy and work function", "of": {"face": "(1 1 -2)", "termination": "half a plane of O, with Ca2FeRhO2 at 1.35 Å beneath it as cut"}, "method": {"name": "r²SCAN on a slab", "program": "dft", "known_error": "In our r²SCAN tests on four faces of Fe and Ni, work functions were 0.25 to 1.0 eV too low, and Fe's mean surface energy matched measurement; other magnets' are untested."}, "notes": ["The slab was started in the crystal's magnetic order, and no other was tried at the face.", "The surface stress is rough: in our test on one face of a metal, it went from 0.8 to 1.9 N/m with the mesh and the thickness.", "The moments are sizes, for each element's outermost atoms, however deep those lie. Each is within a sphere whose radius is about 0.4 of its atom's shortest bond, so a change in that bond at the face changes the value by that alone.", "The cut leaves half of one plane on each side, and a face that ends in a whole plane can have very different values.", "The slab's atoms weren't shaken in DFT, so any distortion that orders the orbitals at the face may have been missed. In our tests with a U on six faces whose ions have a choice of orbitals, shaking lowered two surface energies, by 12 and 23%.", "The slab is bare and stoichiometric. A learned potential (PET-OMat) chose its cut and starting positions, from which r²SCAN relaxed it, with its middle held. A reconstruction may have been missed, and no other thickness was tried.", "The remaining notes are on the crystal's structure and ground state.", "Without a U, r²SCAN can turn an insulating oxide or halide with moments into a metal.", "r²SCAN can give a metal moments that are too large, or that the real one lacks, and can choose the wrong order."], "caution": "Some of these results are doubtful; see the notes after them.", "structure": {"cell": {"a": 5.351, "b": 5.4, "c": 9.285, "alpha": 74.02, "beta": 73.58, "gamma": 61.05}, "sites": [["Ca", "2i", 0.1319, 0.1226, 0.6137], ["Ca", "2i", 0.3566, 0.3963, 0.8642], ["Fe", "1a", 0, 0, 0], ["Fe", "1h", 0.5, 0.5, 0.5], ["Rh", "2i", 0.2598, 0.2435, 0.2434], ["O", "2i", 0.1188, 0.5844, 0.0908], ["O", "2i", 0.1339, 0.6611, 0.6451], ["O", "2i", 0.2312, 0.0232, 0.1108], ["O", "2i", 0.2967, 0.4522, 0.3716], ["O", "2i", 0.3182, 0.871, 0.8427], ["O", "2i", 0.4041, 0.8905, 0.3914]], "relaxed_in": "r²SCAN", "starting_structure": "a calculated one from the Alexandria database", "slab": {"atoms": 80, "thickness_A": 10.8, "surface_cell": {"a": 5.46, "b": 15.09, "gamma": 90.2}}}, "values": {"surface_energy_J_per_m2": 1.24, "work_function_eV": 5.79, "tensile_surface_stress_averaged_over_directions_N_per_m": 0.3, "outer_atoms_move_out_from_slab_middle_A": {"O": {"least": -0.24, "greatest": 0.01}}, "moment_within_spheres_of_topmost_atoms_μB": {"Rh": 0.64, "Fe": 3.37}, "their_moment_within_spheres_in_the_crystal_μB": {"Rh": 0.75, "Fe": {"least": 3.1, "greatest": 3.69}}}, "ground_state": {"method": "r²SCAN", "program": "dft", "energy_above_hull_meV_per_atom": 55, "magnetic_order": "ferrimagnetic", "kind_of_order_is_decided_in_this_method": false}, "notes_on_the_results": {"notes": ["Relaxed in a learned potential, the crystal itself gains a little by distorting, which may have lowered this surface energy by up to 0.07 J/m².", "The cut breaks 24.3 Ca–O (2.34 to 2.92 Å) and 9.7 Fe–O (1.88 to 2.01 Å) bonds per nm², besides 2.4 Ca–O (3.01 Å) contacts, for the two new faces together.", "In r²SCAN+U (U = 2.5 eV on Fe) the crystal is a metal. Here it's relaxed and cut without the U, which our slabs keep only for closed shells, or for magnets with a clear gap. The slab's d or f electrons may still have settled in other orbitals than the crystal's, which isn't checked directly.", "The remaining notes are on the crystal's structure and ground state.", "The crystal's relaxation began in space group R-3 with 10 atoms in the primitive cell, and didn't keep that symmetry.", "Another structure of this formula, one from Alexandria in space group P2_1/c, lies 17 meV per atom below the crystal.", "The magnetic order is undecided, since the states that were compared may fill their orbitals differently.", "The ground state leaves out spin–orbit coupling, which is strong on Rh, and can change or remove the moments, and with them the order and any gap."]}, "run_times": {"this_property": ["The learned potential PET-OMat, first guess at the structure, which DFT may not use (40 atoms): 9 s on 4 vCPUs (AMD EPYC).", "The learned potential PET-OMat, screening and relaxations of candidate slabs, 6 runs: from 10 s (at most 96 atoms) to 9.8 min (at most 157 atoms, 9 faces) on 16 vCPUs, summing to 22 min.", "r²SCAN relaxation in a fixed cell, 4 runs (spin-polarised, cell with vacuum): from 3.3 min (80 atoms, 28 k-points, 7 steps) to 12 min (120 atoms, 16 k-points, 10 steps) on 16 vCPUs, summing to 28 min.", "r²SCAN single point, 7 runs (spin-polarised): from 2.3 min (40 atoms, 504 k-points) to 12 min (80 atoms, 40 k-points, cell with vacuum) on 16 vCPUs, summing to 40 min.", "Together these used 24 vCPU-hours.", "These runs were for 4 cuts of its faces together."]}}